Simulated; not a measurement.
{"formula": "Fe2HfSb", "space_group": "Fm-3m", "property": "plasma frequency and Fermi velocity", "method": {"name": "r²SCAN", "program": "The DFT code and BoltzTraP2 26.3.1", "known_error": "In our tests on 28 metals, its plasma frequencies missed the measured ones by 13% in the median and were mostly too high, most of all in the magnets Fe and FeSn, at 1.7 and 2.6 times the measured."}, "notes": ["BoltzTraP2 interpolated the bands from 168 irreducible k-points. The sums over the Fermi surface are at 300 K, without spin–orbit coupling, averaged over magnetic domains. The plasma frequency is Drude's, unscreened. All electrons are taken to have one mean free path λ, which isn't calculated. Correlations that make electrons heavier are left out.", "These are the figures of the magnetic order that is given, and can change much with that order.", "The remaining notes are on the crystal's structure and ground state.", "r²SCAN puts the magnetic metals Cr, Fe and Co too low in energy beside many of their compounds, so one that has been made can seem unstable, most of all where that element is among its competing phases.", "r²SCAN can give a metal moments that are too large, or that the real one lacks, and can choose the wrong order."], "caution": "The crystal's structure or ground state is in some doubt; see the notes after the results.", "values": {"plasma_frequency_eV": 3.42, "rms_fermi_velocity_1e5_m_per_s": 4.92, "resistivity_times_mean_free_path_1e-16_ohm_m2": 21.8}, "structure": {"cell": {"a": 6.233}, "sites": [["Fe", "8c", 0.25, 0.25, 0.25], ["Hf", "4a", 0, 0, 0], ["Sb", "4b", 0.5, 0.5, 0.5]], "relaxed_in": "r²SCAN", "starting_structure": "a calculated one from the Alexandria database"}, "ground_state": {"method": "r²SCAN", "program": "dft", "energy_above_hull_meV_per_atom": 219, "magnetic_order": "antiferromagnetic"}, "notes_on_the_results": {"notes": ["On their own k-mesh, these sums have 0.28 states per eV and atom at the Fermi level.", "The remaining notes are on the crystal's structure and ground state.", "Another structure of this formula, one built by analogy with a form of Ni₂HfSb, in space group P6_3/mmc, lies 26 meV per atom below the crystal.", "In its magnetic order, a distortion strains the crystal by up to 2.2%, which is averaged out in the structure that is given."]}, "run_times": {"this_property": ["r²SCAN single point with band energies, 3 runs (8 atoms, 720 k-points, spin-polarised): from 16 s (bands at 320 k-points) to 24 s (bands at 168 k-points) on 16 vCPUs, summing to 61 s.", "BoltzTraP2, band interpolation and Boltzmann transport, 2 runs (8 atoms, 10 bands): 7 s (168 irreducible k-points) and 9 s (75 irreducible k-points) on 4 vCPUs (AMD EPYC).", "Together these used 17 vCPU-minutes."]}}